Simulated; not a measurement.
{"formula": "CaGa2O4", "space_group": "P2_1/c", "property": "point defect", "of": {"defect": "interstitial Ca"}, "method": {"name": "HSE06 supercell at one k-point, with the atoms held where r²SCAN left them after a search in PBEsol, and corrected for its size", "program": "VASP 6.6.1, with our DFT code for the band gap and the permittivities, and pydefect 0.10.1 for the correction", "known_error": "This sort of defect wasn't checked systematically, but donors' levels deeper than 0.1 eV were 0.3 eV from measured ones on average, and anion vacancies' 0.5 eV."}, "notes": ["Charges from +2 to 0 were calculated, in a supercell of 112 atoms whose images lie 11.9 Å apart. There, at one mean-value k-point, away from Γ, VASP relaxed seven defect structures with PBEsol, and then, with r²SCAN, the best at each charge that the defect held. A relaxation stops, often at its first step in the second functional, once it is predicted to gain under 4 meV more in the first or 8 meV in the second, and that gain is counted. One that runs out of steps may have up to 50 meV left. The size correction (after Kumagai and Oba) uses a static permittivity of 9.2 to 11.5 by axis.", "Only its likeliest places were calculated, so a lower one may have been missed. Only the nearest neighbours are listed, so longer bonds may be left out.", "The remaining notes are on the crystal's structure and ground state.", "The gap in r²SCAN is typically 20 to 30% too narrow, by our tests."], "caution": "Some of these results are doubtful; see the notes after them.", "structure": {"cell": {"a": 7.967, "b": 8.807, "c": 10.588, "beta": 94.86}, "sites": [["Ca", "4e", -0.0009, 0.2127, 0.1297], ["Ca", "4e", 0.4615, 0.236, 0.1468], ["Ga", "4e", 0.1749, 0.554, 0.1392], ["Ga", "4e", 0.2356, 0.059, 0.3698], ["Ga", "4e", 0.2898, 0.6096, 0.6177], ["Ga", "4e", 0.3011, 0.0951, 0.8907], ["O", "4e", 0.029, 0.5285, 0.825], ["O", "4e", 0.1362, 0.7426, 0.0702], ["O", "4e", 0.2085, 0.0703, 0.044], ["O", "4e", 0.2317, 0.2454, 0.2856], ["O", "4e", 0.2753, 0.0848, 0.5411], ["O", "4e", 0.2752, 0.587, 0.303], ["O", "4e", 0.3723, 0.5633, 0.7819], ["O", "4e", 0.4871, 0.6639, 0.5525]], "relaxed_in": "r²SCAN", "starting_structure": "a measured one from the Crystallography Open Database"}, "values": {"host_band_gap_eV": 4.88, "stable_charges": [2, 1, 0], "further_charges_may_be_stable": true, "transition_levels": [{"charges": "+2/+1", "above_valence_band_eV": 4.69, "below_conduction_band_eV": 0.19, "kind": "shallow donor"}, {"charges": "+1/0", "above_valence_band_eV": 4.83, "below_conduction_band_eV": 0.05, "kind": "shallow donor"}]}, "ground_state": {"method": "r²SCAN", "program": "our DFT code", "energy_above_hull_meV_per_atom": 1, "magnetic_order": "none"}, "notes_on_the_results": {"notes": ["VASP then ran HSE06 on two of the defect's structures and on the perfect cell, with the atoms held. Those are the states that were stable in r²SCAN or might become so, and the hybrid hasn't tested any other charge. The valence-band top is the perfect cell's highest level, moved by r²SCAN's step from its k-point to the true top, and the gap of 4.9 eV is HSE06's by our DFT code.", "As the Fermi level rises through the gap, the defect's charge goes from +2 to +1, then 0. (+2/+1) is shallow: no deeper state of its electron was found, and a hydrogen-like model with a calculated band mass of 0.38 free-electron masses binds it by roughly 0.19 eV. (+1/0) is shallow: no deeper state of its electron was found, and a hydrogen-like model with a calculated band mass of 0.38 free-electron masses binds it by roughly 0.047 eV. No negative state was found to be stable in the gap.", "Counting from the valence-band top, the study from r²SCAN's energies, in the same gap, has (+2/+1) shallow, about 0.19 eV from the conduction-band bottom by a hydrogen-like model; (+1/0) shallow, about 0.047 eV from the conduction-band bottom by a hydrogen-like model.", "At a charge of +2, it has 5 O at 2.26 to 2.37 Å.", "In HSE06 some of the charge is in a band at a charge of +1, so that state is left out.", "No run was made at a negative charge, since the search stops where PBEsol shows no level of the defect's own for more electrons, so such a state isn't ruled out.", "These further numbers aren't settled. A state at a charge of +1 isn't counted, since some of the charge is in a band. If it is counted, then by HSE06's own states, at +2 and +1, (+2/+1) lies 0.00 eV inside the conduction band. The energy of so spread an electron depends on the cell. At its one k-point, the perfect crystal's lowest empty level lies 0.51 eV above the conduction-band bottom, and the electron gains up to 0.09 eV by exchange with itself.", "A shallow level's depth isn't the hybrid's own, since the model takes its mass and permittivity from the study in r²SCAN. HSE06 often makes so wide a gap too narrow, by a few tenths of an eV or, in the widest, by over 2 eV, so levels may lie further from one edge or both than is given, and one just inside the true gap may be missed.", "Another form of this crystal is 3 meV per atom lower, so this one may be unstable to a distortion that this supercell can't hold."]}, "run_times": {"this_property": ["Our DFT code, r²SCAN single point (56 atoms, 18 k-points): 14 s on 16 vCPUs (AMD EPYC).", "Our DFT code, HSE06 single point (56 atoms, 8 k-points): 2.6 min on 32 vCPUs (AMD EPYC).", "Our DFT code, r²SCAN single point with band energies (56 atoms, 36 k-points, bands at 4 k-points): 22 s on 16 vCPUs (AMD EPYC).", "Our DFT code, r²SCAN DFPT Γ-point phonons, permittivity and Born charges with their ground state (56 atoms, 18 k-points, further k-points of its own for the field's response): 12 min on 16 vCPUs (AMD EPYC).", "pydefect, finite-size charge corrections, 8 runs: 2 to 3 s each on 4 vCPUs (AMD EPYC), summing to 22 s.", "Its runs, timed or not, include those on the perfect crystal, and the semilocal search for the defect's structures."]}}